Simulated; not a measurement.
{"formula": "Na2CuSnCl6", "space_group": "R3", "property": "relaxed structure and formation energy", "method": {"name": "r²SCAN", "program": "dft", "known_error": "On oxides and halides in our tests, it missed measured formation enthalpies by 0.07 eV per atom and volumes by 1% on average. Its competing phases and elements may have used any of our builds. Put on one zero, their energies agreed within 0.13 meV per atom in nine of ten, but about one magnetic run in fifty ended in another state."}, "notes": ["A learned potential took the relaxation's first steps, and DFT finished it. No distortion of lower symmetry was looked for, except any that an order of spins or orbitals brings, so the crystal may be unstable against one.", "The values with spin–orbit coupling rest on a further run, with no atom moved. All the others leave it out.", "The hull is built from a list of measured and predicted phases of these elements, in the same method. Most of those were relaxed by a learned potential and then loosely by DFT, which in a few left the potential's cell as it was.", "In our tests the cohesive energies of 22 transition metals missed by 0.4 eV per atom on average, and a compound carries its elements' errors in proportion.", "The states at the Fermi level are averaged over about 0.1 eV.", "A label such as Na1 counts that element's sites, in the structure's order.", "The formation energy is relative to bcc Na, fcc Cu, grey Sn and Cl₂ molecules.", "Our list of phases has no other structure of this formula, so none was compared.", "r²SCAN binds monovalent Cu in halides too weakly against divalent Cu and the metal, by 0.3 to 0.5 eV for each Cu atom in our tests against measurement. So it makes the real CuCl, CuBr and CuI unstable, and halides with less Cu too stable."], "caution": "Some of these results are doubtful; see the notes after them.", "values": {"formation_energy_eV_per_atom": -1.368, "energy_above_hull_meV_per_atom": 69, "cohesive_energy_eV_per_atom": 3.08, "band_gap_eV": 0.0, "states_at_fermi_level_per_eV_per_atom": 0.21, "unenhanced_sommerfeld_coefficient_mJ_per_K2_per_mol_of_atoms": 0.48, "density_g_per_cm3": 3.07, "volume_Å3_per_atom": 23.87, "magnetic_order": "none", "formation_energy_with_spin_orbit_eV_per_atom": -1.365, "band_gap_with_spin_orbit_eV": 0.0, "states_at_fermi_level_with_spin_orbit_per_eV_per_atom": 0.21, "dimensions_of_bonding": 3, "is_polar": true, "nearest_neighbours_Å": {"Cu–Cl": 2.46, "Sn–Cl": 2.66, "Na–Cl": 2.78}, "neighbours": {"Na1": "6 Cl (3 at 2.78 and 3 at 2.90 Å) [NaCl₆ octahedron, angles 76 to 110°]", "Na2": "6 Cl (3 at 2.80 and 3 at 2.89 Å) [NaCl₆ octahedron, angles 73 to 107°]", "Cu": "6 Cl (3 at 2.46 and 3 at 2.51 Å) [CuCl₆ octahedron, angles 86 to 94°]", "Sn": "6 Cl (3 at 2.66 and 3 at 2.72 Å) [SnCl₆ octahedron, angles 86 to 93°]", "Cl1": "1 Cu at 2.46 Å, 1 Sn at 2.72 Å and 2 Na at 2.80 and 2.90 Å", "Cl2": "1 Cu at 2.51 Å, 1 Sn at 2.66 Å and 2 Na at 2.78 and 2.89 Å"}, "shortest_distances_of_other_pairs_Å": {"Na–Sn": 3.62, "Na–Cu": 3.65}, "lowest_mixture_of_other_formulas": [{"formula": "Na2SnCl6", "space_group": "P2_1/c", "share_of_atoms": 0.9, "formation_energy_eV_per_atom": -1.597, "structure_is_by_analogy": true}, {"formula": "Cu", "share_of_atoms": 0.1}], "energy_above_that_mixture_meV_per_atom": 69}, "structure": {"cell": {"a": 6.771, "c": 18.035}, "sites": [["Na", "3a", 0, 0, 0], ["Na", "3a", 0, 0, 0.4986], ["Cu", "3a", 0, 0, 0.7008], ["Sn", "3a", 0, 0, 0.2009], ["Cl", "9b", 0.0072, 0.388, 0.4412], ["Cl", "9b", 0.0644, 0.7096, 0.2821]], "relaxed_in": "r²SCAN", "before_relaxation": {"source": "a calculated one from the Alexandria database", "space_group": "R3", "cell": {"a": 6.854, "c": 18.23}, "sites": [["Na", "3a", 0, 0, 0], ["Na", "3a", 0, 0, 0.4984], ["Cu", "3a", 0, 0, 0.7019], ["Sn", "3a", 0, 0, 0.2018], ["Cl", "9b", 0.0069, 0.3893, 0.4417], ["Cl", "9b", 0.0661, 0.7102, 0.2827]]}}, "notes_on_the_results": {"notes": ["Through its 6 Cl, Na1 shares a face with 1 Sn, edges with 3 Cu, and corners with 6 Na (Na–Cl–Na 119 to 121°) and 3 Sn. Through its 6 Cl, Na2 shares a face with 1 Cu, edges with 3 Sn, and corners with 6 Na (Na–Cl–Na 119 to 121°) and 3 Cu. Through its 6 Cl, Cu shares a face with 1 Na, edges with 3 Na, and corners with 3 Na and 6 Sn. Through its 6 Cl, Sn shares a face with 1 Na, edges with 3 Na, and corners with 3 Na and 6 Cu.", "No lower state came from starting with parallel or opposed spins.", "In our runs, under 1% of the halogen-rich crystals that began from a measured structure were metals without moments. So the real crystal may distort, split its valences or take moments, and have a gap, though HSE06 seldom opened one in such a metal's own structure."]}, "run_times": {"relaxation_and_ground_state": ["The learned potential PET-MAD, first guess at the structure, which DFT may not use (10 atoms): 18 s on 4 vCPUs (Intel Xeon).", "r²SCAN single point, 6 runs (10 atoms): from 11 s (5×5×5 k-mesh, light settings) to 41 s (5×5×5 k-mesh, spin-polarised, light settings) on 4 vCPUs (Intel Xeon), summing to 2.2 min.", "r²SCAN single point, 4 runs: from 15 s to 28 s (both of those: 20 atoms, 64 k-points, spin-polarised, light settings) on 16 vCPUs (Intel Xeon), summing to 80 s.", "r²SCAN relaxation (10 atoms, 196 k-points, 4 steps): 26 s on 16 vCPUs (Intel Xeon).", "r²SCAN single point with band energies (10 atoms, 6×6×6 k-mesh, bands at 172 k-points): 19 s on 16 vCPUs (Intel Xeon).", "r²SCAN single point with density of states (10 atoms, 98 k-points, 784-point k-mesh for the density of states): 6 s on 16 vCPUs (AMD EPYC).", "r²SCAN+SOC single point with density of states (10 atoms, 98 k-points, 784-point k-mesh for the density of states): 17 s on 16 vCPUs (AMD EPYC).", "Together these used 50 vCPU-minutes."]}}